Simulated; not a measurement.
{"property": "capture of carriers at a defect's level", "host": "monoclinic HfO₂", "formula": "HfO2", "space_group": "P2_1/c", "defect": "Sc on a site of Hf next to a vacancy of O", "symbol": "Sc_Hf–v_O", "level": "(+1/0)", "lies_on": "site 2 of O's 2 kinds (3 Hf at a mean 2.08 Å in the crystal)", "series": ["Capture at the levels of Sc_Hf–v_O in monoclinic HfO₂", "Capture at the (+1/0) level of Sc_Hf in monoclinic HfO₂, alone and with a neighbouring defect", "Capture at the (+1/0) level of v_O in monoclinic HfO₂, alone and with a neighbouring defect"], "method": "Every value is calculated by DFT, and not measured, in our plane-wave PAW DFT code. Each is under its method's name: the screened hybrid HSE06; DD-r²SCAN, which is r²SCAN with a share of 1/ε∞ = 0.22 of unscreened exact exchange; the middle-range hybrid HISS; or plain r²SCAN, whose gap is too narrow. The cell has 144 sites, on r²SCAN's lattice, with one mean-value k-point and smooth cutoffs centred on 510 eV (HSE06 and HISS) and 540 eV (DD-r²SCAN and r²SCAN). Each charge's start came from a search of many sites, shapes and spins in r²SCAN and HSE06, on an earlier build. HSE06 relaxed those starts. To find two states that a downhill path joins, one charge's structure is then given the other charge and relaxed. Each method relaxed both states at those spins, and followed each along the line through the minima, with closed shells kept unpolarised. Lower electronic states were searched for at both minima's structures, and not at the other points. The points take a looser SCF tolerance than the default, which moved a test's energy by under 0.2 meV. Where the carrier leaves its orbital on the defect, the difference of the two curves is extended as a straight line. Levels have Kumagai and Oba's correction (Phys. Rev. B 89, 195205), and count from that method's own band edges. The ions beyond the cell are added, as a second vibration that a point charge displaces, to the relaxation energies, Huang–Rhys factors, light, barriers and cross-sections. Cross-sections follow Alkauskas, Yan and Van de Walle (Phys. Rev. B 90, 075202), on each method's anharmonic curves. All take HSE06's electron–phonon coupling with the bands within 26 meV of the edge, uncorrected for the cell's charge, and a point charge's Sommerfeld factor at HSE06's harmonic mean mass. That analysis is by our own code. There is no spin–orbit coupling, dispersion term, vibrational entropy or narrowing of the gap by vibrations.", "lab_check": {"result": "This kind missed most of the marks that were set before it was compared with measurements. Only its levels passed. The figures are HSE06's, mostly for Si, Ge and GaN, and no gate oxide or silicon nitride was checked.", "levels": "Passed in HSE06 and DD-r²SCAN, and missed in the other two. 55 of 57 were found, and missed by 0.13 eV on average (10% of the gap), and by up to 0.67. DD-r²SCAN's missed by 0.13, HISS's by 0.18 and r²SCAN's by 0.28. Differences within a host missed by 0.14 eV, which is 90% of their mean size, though those over 0.2 eV had the right sign in 93% of pairs. The only three in oxides (Ga₂O₃ and ZnO) were all about 0.4 eV too shallow (34 to 71% of their depth). HSE06's gaps of GaN and AlN are 8% too narrow, and the other hybrids' 5 to 16% too wide. Oxides' gaps may be further off.", "relaxation_energies": "Missed. 20 were too large by 0.17 eV on average (53% of the measured mean), as an offset and not a factor, and the other hybrids' were larger still. In GaN about 0.07 eV of that comes from how the measured ones are defined. Changes within a host were good to 28%, and those over 0.1 eV had the right sign in 96% of pairs. Ten phonon energies were 37% too low, largely as they leave out the ions beyond the cell.", "light": "Missed. All 16 energies were too low, by 0.45 eV on average (17%; DD-r²SCAN's missed by 12% and HISS's by 11%) and by up to 1.3 in ZnO, though changes over 0.2 eV within a host all had the right sign. Ten widths in GaN were within 11% on average, but their order was unreliable.", "cross_sections": "Missed badly. 30 of 44 got a value. The 16 that release under three times their relaxation energy were off by a median factor of 10, and by up to 10⁵. The other 14 were off by a median factor of about 6,000, and by up to 10¹⁰ or more, nearly all too low, as were all 7 at attractive centres.", "barriers": "Missed. The cross-sections' own had a value for only 11, which missed by 0.02 eV on average, or as much as their size. Of the 16 classical barriers on the curves, 8 were under 0.1 eV, and the rest were 0.12 to 2.3 eV. So a high barrier or a small cross-section here doesn't show that the real capture is slow."}, "known_error": "A random sample, of 69 levels of 25 defects, was repeated in HSE06 in a cell about twice as large, at one k-point. In gaps over 2 eV the levels moved by 0.3% of the gap on average, the relaxation energies by 1.5% of their mean and the barriers by 5% of theirs. In narrower gaps those were 1.3%, 7% and 27%, the last mostly in a few cases. Cross-sections typically moved under twofold, but at worst by over 10⁵ (in Ge). By the later, fuller set of those repeats, about one in nine distances between the minima, and one in seven Huang–Rhys factors, moved by 10% or more. Searching 26 crossings in all coordinates changed their barriers by about 20% of their mean, and lowered 5 by over 0.1 eV. In a small cell, VASP's HSE06 repeated 172 sums of the two relaxation energies to 0.3% of their mean in the wider gaps, and to 0.5% in the narrower. In one more it ended in another electronic state, and was 55% higher. A barrier that rests on an extended curve is rough. Searching 61 defects again, with three times the random moves, found a lower state at 7 of their 183 stable charges (4%).", "definitions": "Q is the mass-weighted distance along the straight line from the higher charge's minimum (x = 0) to the lower's (x = 1). A charge's relaxation energy is its energy at the other's structure above its own minimum. Its phonon energy is from the cell's curvature along Q about that minimum, and its Huang–Rhys factor counts the phonons in its relaxation. A barrier on the curves is the least classical energy at which the two states meet, with the carrier at its band's edge. Tunnelling or a crossing off the line can make a real activation energy far lower, and a repulsive centre's field adds to it. Marcus's is (released − λ)²/4λ, for the mean relaxation energy λ, where the two are within twofold. A capture is inverted if it releases more than the final charge's relaxation energy. Light's energies are vertical ones, between the level and that band's edge. They're given where they lie in the gap and both charges keep the carrier on the defect, and don't show that it glows. A width is at half height, for a Gaussian. It takes one vibration along the line for all those in the cell, and so is narrower than they would give wherever soft and stiff ones both take part. A cross-section is for direct capture by many phonons alone, into one final structure, and is the coefficient over √(3kT/m), with the density-of-states mass. It leaves out capture through excited or hydrogen-like states, other vibrations, Auger capture and light, so a real one can be far larger. The carrier is taken to be in its band, though many oxides trap holes by themselves. A host's atom between the sites, with an empty site beside it, has sometimes just swung aside by about 1 Å, with its bonds whole. A small v is a vacancy.", "notes_with_values_in_HSE06_unless_they_name_another_method": ["In this host HSE06 traps a hole with no defect, about 0.11 eV from its band's edge. So a defect binds one only by as much as its level is deeper than that.", "Some of these results are doubtful; see the notes after them."], "band_gap_eV": {"HSE06": 5.72, "DD-r²SCAN": 6.58, "HISS": 6.58, "r²SCAN": 4.59}, "level_above_valence_band_eV": {"HSE06": 4.1, "DD-r²SCAN": 4.51, "HISS": 4.72, "r²SCAN": 3.27}, "distance_between_the_minima_u½Å": {"HSE06": 3.3, "DD-r²SCAN": 3.3, "HISS": 3.32, "r²SCAN": 3.24}, "longest_move_of_an_atom_Å": {"HSE06": 0.25, "DD-r²SCAN": 0.26, "HISS": 0.26, "r²SCAN": 0.24}, "part_of_each_relaxation_energy_from_ions_beyond_the_cell_eV": 0.28, "states": [{"charge": 1, "net_spin_μB": 0, "structure_in_HSE06": "One Sc lies on a 7-fold site of Hf, with 6 O at 2.05 to 2.24 Å. A 3-fold site of O is empty, 2.28 Å from the Sc.", "relaxation_energy_eV": {"HSE06": 1.29, "DD-r²SCAN": 1.33, "HISS": 1.38, "r²SCAN": 1.21}, "phonon_energy_meV": {"HSE06": 28, "DD-r²SCAN": 28, "HISS": 29, "r²SCAN": 27}, "Huang_Rhys_factor": {"HSE06": 40.0, "DD-r²SCAN": 40.0, "HISS": 41.0, "r²SCAN": 37.0}}, {"charge": 0, "net_spin_μB": 1, "structure_in_HSE06": "One Sc lies on a 7-fold site of Hf, with 6 O at 2.05 to 2.26 Å. A 3-fold site of O is empty, 2.14 Å from the Sc.", "relaxation_energy_eV": {"HSE06": 1.26, "DD-r²SCAN": 1.31, "HISS": 1.35, "r²SCAN": 1.16}, "phonon_energy_meV": {"HSE06": 29, "DD-r²SCAN": 29, "HISS": 30, "r²SCAN": 28}, "Huang_Rhys_factor": {"HSE06": 37.0, "DD-r²SCAN": 38.0, "HISS": 39.0, "r²SCAN": 35.0}}], "electron_capture": {"reaction": "Sc_Hf–v_O(+1) + e⁻ → Sc_Hf–v_O(0)", "centre": "attractive", "energy_released_eV": {"HSE06": 1.62, "DD-r²SCAN": 2.07, "HISS": 1.85, "r²SCAN": 1.31}, "barrier_rests_on_an_extended_curve_in": "HSE06, HISS and r²SCAN", "barrier_on_the_curves_eV": {"HSE06": 0.03, "HISS": 0.05, "r²SCAN": 0.01}, "Marcus's_barrier_eV": {"HSE06": 0.02, "DD-r²SCAN": 0.11, "HISS": 0.04, "r²SCAN": 0.0}, "emitted_light_eV": {"HSE06": 0.37, "DD-r²SCAN": 0.77, "HISS": 0.5, "r²SCAN": 0.16}, "its_width_at_0_K_eV": {"DD-r²SCAN": 0.52}, "absorbed_light_that_frees_the_carrier_eV": {"HSE06": 2.91, "DD-r²SCAN": 3.4, "HISS": 3.24, "r²SCAN": 2.53}, "doubts_on_the_cross_section": "A value over 2.7e-14 cm² passes what s-wave scattering allows at 300 K, so it only shows that the capture is very fast.", "direct_multiphonon_cross_section_at_300_K_cm²": {"HSE06": 2.2e-14, "DD-r²SCAN": 1.4e-15, "HISS": 1.2e-14, "r²SCAN": 4.2e-14}, "its_range_among_the_hybrids_in_decades": 1.2, "in_HSE06": {"coupling_eV_per_u½Å": 0.013, "coupling_taken_at": "Sc_Hf–v_O(0)", "Sommerfeld_factor_at_300_K": 10.0, "coefficient_at_300_K_cm³_per_s": 2e-07, "cross_section_cm²": {"150 K": 3.5e-14, "450 K": 1.6e-14}, "its_activation_energy_near_300_K_eV": -0.02}}, "hole_capture": {"reaction": "Sc_Hf–v_O(0) + h⁺ → Sc_Hf–v_O(+1)", "centre": "neutral", "energy_released_eV": {"HSE06": 4.1, "DD-r²SCAN": 4.51, "HISS": 4.72, "r²SCAN": 3.27}, "Marcus's_barrier_eV": {"HSE06": 1.57, "DD-r²SCAN": 1.93, "HISS": 2.06, "r²SCAN": 0.92}, "emitted_light_eV": {"HSE06": 2.81, "DD-r²SCAN": 3.18, "HISS": 3.34, "r²SCAN": 2.06}, "its_width_at_0_K_eV": {"HSE06": 0.53, "DD-r²SCAN": 0.54, "HISS": 0.55, "r²SCAN": 0.52}, "absorbed_light_that_frees_the_carrier_eV": {"HSE06": 5.35, "DD-r²SCAN": 5.81, "HISS": 6.07, "r²SCAN": 4.43}, "doubts_on_the_cross_section": "In HSE06 the capture releases over three times its relaxation energy, where one vibration gives far too little, and other routes usually take over.", "direct_multiphonon_cross_section_at_300_K_cm²": {"HSE06": "under 1e-24", "DD-r²SCAN": "under 1e-24", "HISS": "under 1e-24", "r²SCAN": "under 1e-24"}, "in_HSE06": {"coupling_eV_per_u½Å": 0.0061, "coupling_taken_at": "Sc_Hf–v_O(+1)", "Sommerfeld_factor_at_300_K": 1.0}}, "agreement_between_methods": {"the_level_lies": {"in the gap's upper half": "HSE06, DD-r²SCAN, HISS and r²SCAN"}, "the_lower_barrier_on_the_curves_is": {"the electron's": "HSE06, DD-r²SCAN, HISS and r²SCAN"}, "the_electron's_capture_is": {"inverted": "HSE06, DD-r²SCAN, HISS and r²SCAN"}, "the_hole's_capture_is": {"inverted": "HSE06, DD-r²SCAN, HISS and r²SCAN"}, "range_of_λ_among_the_hybrids_as_percent_of_its_mean": 7}, "atoms_in_HSE06": {"orbital_that_takes_the_carrier": "By Löwdin's projections at x = 0.5 and one k-point, which can make like atoms differ, it has 26% on Sc1 (mostly d), 25% on Hf2 (mostly d) and 24% on Hf1 (mostly d), and 3% on the half of the atoms that is furthest from the defect.", "bonds_and_near_distances_that_change_most_Å_from_+1_to_0": ["Hf1–Sc1 4.333 → 4.073", "Hf2–Hf1 3.789 → 3.549", "Hf4–O5 2.408 → 2.215", "Hf2–Sc1 3.588 → 3.404", "O12–Hf1 2.028 → 2.136", "O6–Sc1 2.135 → 2.232", "O1–Sc1 2.048 → 2.125", "Hf2–O11 2.025 → 2.089", "Hf3–O4 2.108 → 2.054"], "shortest_distances_between_a_vacancy's_neighbours_Å": ["Hf–Sc 3.59 → 3.40 (3.31 in the perfect crystal)", "Hf–Hf 3.79 → 3.55 (3.41 in the perfect crystal)", "Hf–Sc 4.33 → 4.07 (3.91 in the perfect crystal)"], "columns": "atom | place at x = 0, in Å from the defect's middle | move to x = 1, in Å | moments at x = 0 and 1, in μB | Bader charges likewise", "nearest_atoms": ["Sc1 | -0.97 0.59 -0.16 | 0.13 -0.06 0.04 | 0.00 0.21 | 2.15 2.08", "O1 | -2.38 1.65 0.88 | 0.02 -0.02 0.00 | 0.00 0.00 | -1.39 -1.40", "O2 | 0.44 1.89 -0.87 | 0.00 0.05 0.01 | 0.00 0.01 | -1.37 -1.37", "O3 | -1.44 -0.96 -1.53 | 0.01 -0.02 -0.01 | 0.00 0.01 | -1.41 -1.41", "O4 | 0.01 1.08 1.67 | -0.01 0.04 0.07 | 0.00 0.02 | -1.37 -1.38", "O5 | 2.90 -1.02 0.95 | 0.23 -0.04 0.09 | 0.00 0.04 | -1.43 -1.46", "O6 | -1.95 1.58 -1.77 | 0.02 -0.02 0.00 | 0.00 0.00 | -1.40 -1.40", "O7 | -1.85 -1.06 1.08 | -0.01 -0.02 0.01 | 0.00 0.01 | -1.41 -1.41", "Hf1 | 2.25 -2.27 -0.65 | -0.07 0.11 0.08 | 0.00 0.25 | 2.73 2.53", "Hf2 | 1.71 0.17 2.19 | -0.01 -0.07 -0.09 | 0.00 0.24 | 2.74 2.47", "O8 | 1.32 -1.30 -2.25 | 0.04 -0.08 -0.10 | 0.00 0.02 | -1.38 -1.38", "O9 | 0.40 -3.07 -0.73 | 0.00 -0.05 -0.04 | 0.00 0.01 | -1.37 -1.38", "O10 | 0.54 -1.43 2.71 | 0.00 -0.03 0.01 | 0.00 0.02 | -1.37 -1.38", "Hf3 | -1.18 2.62 2.47 | 0.00 0.00 0.00 | 0.00 0.01 | 2.78 2.77", "O11 | 2.38 1.55 3.52 | -0.01 -0.02 -0.04 | 0.00 0.01 | -1.39 -1.40", "Hf4 | 3.91 -2.55 2.50 | 0.00 0.01 -0.01 | 0.00 0.01 | 2.77 2.77", "O12 | 3.23 -3.66 -1.77 | -0.03 0.02 0.02 | 0.00 0.01 | -1.39 -1.40"]}, "curves_in_HSE06": {"columns": "x | Q in u½Å | the cell's energy in eV above its own minimum, of Sc_Hf–v_O(+1) | of Sc_Hf–v_O(0). Brackets mark a point that the curve leaves out, as one charge's electrons are changing their state there or before it, and a dash one that wasn't obtained.", "points": ["-1.58 | -5.20 | 2.607 | –", "-1.16 | -3.84 | 1.405 | –", "-0.77 | -2.53 | 0.603 | –", "-0.37 | -1.23 | 0.141 | (1.668)", "0.00 | 0.00 | 0.000 | 0.971", "0.25 | 0.82 | 0.063 | 0.563", "0.50 | 1.65 | 0.253 | 0.256", "0.75 | 2.47 | 0.567 | 0.065", "1.00 | 3.30 | 1.008 | 0.000", "1.37 | 4.51 | 1.885 | 0.148", "1.74 | 5.73 | 3.045 | 0.609", "2.11 | 6.96 | 4.493 | 1.408", "2.49 | 8.23 | 6.283 | 2.608"]}, "host_crystal": {"primitive_cell_Å": ["5.1136 0.0000 -0.0068", "0.0000 5.1816 0.0000", "-0.8647 0.0000 5.2237"], "supercell_matrix": [[-1, 2, -1], [1, 2, 1], [2, -1, -1]], "nearest_image_Å": 12.4, "means_over_directions_in_r²SCAN": {"optical_permittivity": 4.55, "static_permittivity": 17.6, "mean_longitudinal_optical_phonon_meV": 83}, "masses_of_one_band_and_valley_in_HSE06": {"electron": {"density_of_states": 1.6, "harmonic_mean": 1.3}, "hole": {"density_of_states": 3.1, "harmonic_mean": 2.7}}}, "notes_on_the_results": {"notes_with_values_in_HSE06_unless_they_name_another_method": ["This Sc_Hf–v_O(0) lies 0.05 eV above the lowest that was found at that charge. The level between the two charges' lowest states is at 4.05 eV from the valence band's edge."]}, "run_times": ["HSE06 relaxation and search for lower electronic states in our DFT code, 3 runs (143 atoms): 30 to 36 s each on one H100.", "HSE06 in our DFT code: both charges' relaxations, the points of both curves, and the searches for lower electronic states (143 atoms): 242 s on one H100.", "HSE06 relaxation of the perfect supercell, and band edges in the primitive cell, in our DFT code (144 atoms): 19 s on one H200.", "HSE06 electron–phonon couplings with the band edges in our DFT code (143 atoms): 158 s on one H100.", "DD-r²SCAN in our DFT code: both charges' relaxations, the points of both curves, and the searches for lower electronic states (143 atoms): 262 s on one H100.", "DD-r²SCAN relaxation of the perfect supercell, and band edges in the primitive cell, in our DFT code (144 atoms): 17 s on one H200.", "HISS in our DFT code: both charges' relaxations, the points of both curves, and the searches for lower electronic states (143 atoms): 268 s on one H100.", "HISS relaxation of the perfect supercell, and band edges in the primitive cell, in our DFT code (144 atoms): 49 s on one H200.", "r²SCAN in our DFT code: both charges' relaxations, the points of both curves, and the searches for lower electronic states (143 atoms): 1,165 s on 32 vCPUs (AMD EPYC 9755).", "r²SCAN relaxation of the perfect supercell, and band edges in the primitive cell, in our DFT code (144 atoms): 20 s on 32 vCPUs (AMD EPYC)."]}